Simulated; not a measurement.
{"series": "Si3H8* + F* → SiH3SiH2SiH2* + HF* on tetragonal WSi₂(112)", "what_changes": "the layer that covers the face", "about": "These values are gathered from the members' own records, and the series may have further members that aren't given here. A pair of members is compared in the methods that have both. The methods disagree on it if two put it in opposite orders, each by more than any stated margin, and it's otherwise too close to tell if one is within that margin. Signs are counted likewise. A percentage is null where the mean size is within the margin. Agreement between methods doesn't show that they're right.", "quantities": [{"quantity": "the top above the reactants, in eV", "methods_and_checks": ["Plane-wave PAW DFT. rev-vdW-DF2 made the structures and vibrations, from starts that learned potentials proposed, and r²SCAN+rVV10, optB88-vdW and RPBE are single points on those structures. optB88-vdW is close kin to rev-vdW-DF2, so their agreement shows little. RPBE has no dispersion, so it binds large fragments too weakly, to the slab and to each other. A star marks what is adsorbed. Energies are electronic, with no zero-point energy unless they say so. PET-MAD ran with D3 dispersion. A covered cell keeps its whole layer, and no barrier to getting through that is counted. Against 15 barriers of small molecules on Ru, Rh, Ir and NiAl, derived from measurements (three are those of functionals that match molecular beams, one of them RPBE), the mean absolute error was 0.41 eV (46% of the mean size) in rev-vdW-DF2, 0.50 (55%) in r²SCAN+rVV10, 0.35 (39%) in optB88-vdW and 0.16 (18%) in RPBE. On average rev-vdW-DF2 put the 7 from the gas 0.56 eV (77%) too low, the 5 splittings on the surface 0.29 eV (31%) too low and the 3 recombinations 0.28 eV (22%) too high. In rev-vdW-DF2, 29 differences between them of over 0.2 eV (0.87 on average) were 58% off, and 86% had the right sign. So rev-vdW-DF2 missed our pass mark (0.2 eV and 25%, with differences under 50% off and 85% right in sign). RPBE met it. Trends between faces are barely tested. No measured case had a halogen, a precursor or a large ligand, or was on Mo or a silicide. That check is of clean faces. Among spectators only two values were checked, water's binding among O on Ru and CO's barrier to burning among O on Rh (with 0.44 of a layer, against the measured 0.5), and the mean absolute error was 0.18 eV (20% of the mean size) in rev-vdW-DF2, 0.33 (37%) in r²SCAN+rVV10, 0.18 (21%) in optB88-vdW and 0.27 (30%) in RPBE. These are too few for a pass."], "members": [{"member": "none", "rev-vdW-DF2": 1.91, "r²SCAN+rVV10": 2.03, "optB88-vdW": 2.03, "RPBE": 2.1}, {"member": "F*, 18 in the cell, or 14.5 a nm²", "note": "Its own record lists doubts. ", "r²SCAN+rVV10": 2.0, "optB88-vdW": 1.94, "RPBE": 2.12}]}]}